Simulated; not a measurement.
{"formula": "NaMn2O4", "space_group": "Pnma", "property": "a calculation that gave no result", "of": {"calculation": "magnetocrystalline anisotropy", "settings": {"functional": "r2SCAN", "self-consistent": false}}, "method": {"name": "magnetocrystalline anisotropy, for the crystal as relaxed in r²SCAN+U (U = 1.7 eV on Mn)", "program": "dft"}, "notes": ["The remaining notes are on the crystal's structure and ground state.", "The measured crystal that matches it was made under high pressure, and may be only metastable at normal pressure.", "In our tests on oxides, the gap in r²SCAN with a U missed measured ones by 0.5 eV on average, and was about as often too wide as too narrow.", "r²SCAN+U can choose the wrong magnetic order, or give one to a crystal that really has none."], "structure": {"cell": {"a": 8.866, "b": 2.86, "c": 11.188}, "sites": [["Na", "4c", 0.2491, 0.25, 0.1646], ["Mn", "4c", 0.0717, 0.25, 0.3897], ["Mn", "4c", 0.0807, 0.25, 0.9045], ["O", "4c", 0.0675, 0.25, 0.5862], ["O", "4c", 0.286, 0.25, 0.8489], ["O", "4c", 0.3834, 0.25, 0.5196], ["O", "4c", 0.4739, 0.25, 0.3044]], "relaxed_in": "r²SCAN+U (U = 1.7 eV on Mn)", "starting_structure": "a measured one from the Crystallography Open Database"}, "ground_state": {"method": "r²SCAN+U", "program": "dft", "energy_above_hull_meV_per_atom": 0, "magnetic_order": "ferromagnetic"}, "notes_on_the_results": {"notes": ["The anisotropy is not settled, since the spins' response to spin–orbit coupling comes out unstable. An unstable response may be the method's fault, or the calculated collinear order may be no minimum."]}, "run_times": {"this_calculation": ["r²SCAN single point with force-theorem magnetic anisotropy, stopped by an error, 3 runs (28 atoms, 72 k-points, spin-polarised): 71 s to 2.2 min each on 16 vCPUs (AMD EPYC), summing to 5.5 min."]}}